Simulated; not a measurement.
{"formula": "C12H14O4Zn", "space_group": "Cc", "property": "refractive index and optical absorption", "method": {"name": "r²SCAN+rVV10 by independent particles, moved to HSE06's gap, without excitons, local fields, phonons or spin–orbit coupling", "program": "dft", "known_error": "In our tests on 54 crystals with direct gaps over 1.2 eV, it missed the refractive index measured below the gap by 3% on average, while Abbe numbers were about a quarter too high, and absorption near the edge was often only half the measured."}, "notes": ["Local fields would lower the index and the absorption most for light polarised perpendicular to its layers. In our tests on four layered semiconductors, that index less the one within the layers was 0.2 to 0.6 too high, so a large birefringence may be half the real one, and a small one many times too small or of the wrong sign.", "The onsets share the error of HSE06's gap. In our tests on 19 crystals other than halides to which it gave over 6 eV, HSE06 missed the measured gap, mostly an edge of absorption, by 0.65 eV on average, and was usually too narrow.", "The remaining notes are on the crystal's structure and ground state.", "The gap in r²SCAN+rVV10 is typically 20 to 30% too narrow, by our tests."], "values": {"refractive_index_at_long_wavelengths": 1.65, "electronic_permittivity": 2.73, "refractive_index_at_589_nm": 1.67, "refractive_index_at_589_nm_by_polarisation": {"at 38° from a": 1.62, "along b": 1.68, "at 39° from c": 1.7}, "birefringence_at_long_wavelengths": 0.068, "birefringence_at_589_nm": 0.072, "abbe_number": 61, "onset_of_direct_absorption_at_1_per_μm_eV": 6.41, "onset_above_band_gap_eV": 0.05, "onset_of_direct_absorption_at_10_per_μm_eV": 6.94, "direct_absorption_at_589_nm_per_μm": 0, "efficiency_of_an_ideal_solar_cell_0.5_μm_thick_by_direct_absorption_percent": 0.0}, "structure": {"cell": {"a": 7.807, "b": 19.938, "c": 6.662, "beta": 90.83}, "sites": [["Zn", "4a", 0.0046, 0.0373, -0.0145], ["H", "4a", -0.0027, 0.4089, 0.3784], ["H", "4a", 0.0252, 0.2289, 0.2114], ["H", "4a", 0.0628, 0.4462, 0.8331], ["H", "4a", 0.0695, 0.2385, 0.8435], ["H", "4a", 0.1283, 0.3366, 0.3834], ["H", "4a", 0.1414, 0.1673, 0.571], ["H", "4a", 0.213, 0.0931, 0.691], ["H", "4a", 0.249, 0.3424, 0.8436], ["H", "4a", 0.2783, 0.298, 0.0713], ["H", "4a", 0.2919, 0.2074, 0.2574], ["H", "4a", 0.3181, 0.1934, 0.8749], ["H", "4a", 0.3287, 0.2713, 0.5789], ["H", "4a", 0.4635, 0.1611, 0.1594], ["H", "4a", 0.4578, 0.0265, 0.5512], ["C", "4a", 0.0286, 0.2827, 0.9278], ["C", "4a", 0.0369, 0.365, 0.2912], ["C", "4a", 0.1261, 0.3884, 0.0994], ["C", "4a", 0.1849, 0.3261, 0.9806], ["C", "4a", 0.2134, 0.0737, 0.2968], ["C", "4a", 0.2552, 0.1374, 0.6089], ["C", "4a", 0.2845, 0.429, 0.1544], ["C", "4a", 0.3436, 0.1147, 0.4139], ["C", "4a", 0.3813, 0.1783, 0.7367], ["C", "4a", 0.4028, 0.1767, 0.2985], ["C", "4a", 0.4393, 0.24, 0.6194], ["C", "4a", 0.4998, 0.071, 0.4696], ["O", "4a", 0.1379, 0.0998, 0.1464], ["O", "4a", 0.1834, 0.0145, 0.3551], ["O", "4a", 0.3121, 0.482, 0.0552], ["O", "4a", 0.3803, 0.4065, 0.2929]], "relaxed_in": "r²SCAN+rVV10", "starting_structure": "a measured one from the Crystallography Open Database"}, "ground_state": {"method": "r²SCAN+rVV10", "program": "dft", "energy_above_hull_meV_per_atom": 95, "magnetic_order": "none"}, "notes_on_the_results": {"notes": ["Every transition is moved up by 1.24 eV, which makes the least direct gap 6.38 eV, as in HSE06. That is also its band gap, to within 0.02 eV.", "The transition across r²SCAN+rVV10's least direct gap, at Γ, is forbidden or nearly so: its Kane energy 2|p|²/m is under 0.01 eV. The first transition at that point whose mean Kane energy is 1 eV or more lies 1.41 eV higher.", "Some polarisation reaches 1 per μm at 6.39 eV, and at 6.63 eV all of them do, a spread of 0.24 eV. The first polarisation lies at 42° from c and the last at 25° from c, 68° apart.", "Up to 13 eV, the mean ε₂, smoothed by 0.1 eV, has peaks of 2.2 at 8.3 eV and 2.4 at 10.2 eV."]}, "run_times": {"this_property": ["HSE06 single point with band energies (62 atoms, 12 k-points, bands at 5 k-points): 73 s on 16 vCPUs (AMD EPYC).", "r²SCAN+rVV10 single point with independent-particle optics, 2 runs (62 atoms, 36 k-points): 39 s (1 k-point for the optics, 95 empty bands) and 9.0 min (136 empty bands, k·p interpolation between the k-points) on 16 vCPUs (AMD EPYC).", "Together these used 2.9 vCPU-hours."]}}